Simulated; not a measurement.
{"formula": "ScRuPdAl", "space_group": "P4mm", "property": "optical response and colour of a metal", "method": {"name": "r²SCAN", "program": "dft", "known_error": "In our tests on 21 metals, its reflectance near 633 nm missed the measured one by 4 percentage points in the median, but by 19 to 28 in copper, TiN and AuAl₂, and in an earlier test by 38 in VN."}, "notes": ["The spectrum is that of independent particles, without local fields or spin–orbit coupling. The free electrons' damping isn't calculated, but taken as 0.1 eV. The transitions between bands are smeared by 0.1 eV, and their lifetimes, which would smooth peaks and dips, are left out.", "A reflectance is a flat surface's at normal incidence, and the colour is that of its mirror reflection in daylight. They and ε are means over polarisations. The film is free-standing and has that mean ε, and the sunlight is AM1.5G. The sphere is far smaller than the wavelength, and a value for a range is a mean over photon energy. The dip is the lowest clear local minimum from 390 to 750 nm, and its place is only rough.", "The lowest plasmon is taken as the first energy at which ε₁ rises through zero with an ε₂ under 2, or under 5 if that zero is sharp. The strongest peak of energy loss can lie far higher. Over 8 eV ε₁ often grazes zero, so the plasmon can be many eV wide, and another zero could have counted. Its energy hasn't been tested against measurement."], "structure": {"cell": {"a": 3.155, "c": 6.165}, "sites": [["Sc", "1a", 0, 0, 0], ["Ru", "1b", 0.5, 0.5, 0.2549], ["Pd", "1b", 0.5, 0.5, 0.7191], ["Al", "1a", 0, 0, 0.4714]], "relaxed_in": "r²SCAN", "starting_structure": "a calculated one from the Open Quantum Materials Database"}, "values": {"unscreened_plasma_energy_of_free_electrons_eV": 3.51, "least_unscreened_plasma_energy_over_polarisations_eV": 2.69, "polarisation_of_plasmon_and_onset": "across c", "lowest_plasmon_eV": 15.28, "interband_onset_eV": null, "reflectance_percent": {"450 nm": 41, "550 nm": 47, "633 nm": 55, "650 nm": 56}, "permittivity_at_633_nm": {"ε1": -2.9, "ε2": 17}, "dip_in_reflectance": {"wavelength_nm": 410, "reflectance_percent": 40}, "interband_ε2": {"0.5 eV": 33, "0.75 eV": 38, "1 eV": 45, "1.25 eV": 34, "1.5 eV": 28, "2 eV": 16, "3 eV": 12, "5 eV": 12}, "plasmonic_quality_−ε1/ε2_at_633_nm": 0.16, "colour_CIELAB": {"L*": 75, "a*": 5, "b*": 8, "C*": 10}, "sunlight_absorbed_by_an_opaque_piece_percent": 45, "daylight_through_a_10_nm_film_percent": 33, "width_of_hyperbolic_range_eV": 0.0, "absorption_of_a_small_sphere_in_water_um2_per_um3": {"400 to 700 nm": 17, "700 to 1350 nm": 4.9}, "mean_interband_ε2_from_800_to_2500_nm": 37}, "ground_state": {"method": "r²SCAN", "program": "dft", "energy_above_hull_meV_per_atom": 45, "magnetic_order": "none"}, "notes_on_the_results": {"notes": ["The free electrons' plasma energy is 3.51 eV (3.9 across c and 2.7 along c). The plasmon is given for light polarised across c, where the crystal conducts best. That polarisation's ε₁ first rises through zero at 0.56 eV, but with an ε₂ of 42 that is too damped to count as a plasmon. The lowest zero that is sharp, or has little loss, is the plasmon at 15.28 eV.", "Up to 8 eV, the mean ε₂ of the transitions between bands has a local peak of 46 at 1.0 eV. For light polarised across c, the ε₂ of the transitions between bands is already over 1 at 0.3 eV, the lowest energy that is looked at, so no onset is given. A clear window, in which it stays under 1 just above the plasmon, is looked for only where the plasmon lies under 5 eV.", "At 633 nm, depending on the polarisation, it reflects 52% across c and 62% along c, a contrast of 10 points.", "The absorption of a small sphere of it in water has no strong, clear peak between 0.5 and 5 eV, but rises to 45 μm² per μm³ by 5 eV. The sphere's plasmon needs ε₁ near −3.5 and a small ε₂.", "From 1.06 eV to 1.41 eV, ε₁ is negative for one polarisation and positive for another, and that is the widest of several such stretches. But to count as hyperbolic it has to be larger in size than ε₂ in both, and no such range is 0.05 eV wide. Within that stretch it comes nearest at 1.24 eV, where ε is −6.2 + 32i across c and 11 + 42i along c.", "The remaining notes are on the crystal's structure and ground state.", "The crystal lies 45 meV per atom above another structure of this formula, one from our own calculations in space group P4/nmm."]}, "run_times": {"this_property": ["r²SCAN single point with independent-particle optics (4 atoms, 968 k-points, 484-point k-mesh for the optics, 60 bands, k·p interpolation between the k-points): 57 s on 4 vCPUs (Intel Xeon)."]}}